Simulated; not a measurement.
{"formula": "WMoCr2", "space_group": "P4/mmm", "property": "optical response and colour of a metal", "method": {"name": "r²SCAN", "program": "dft", "known_error": "In our tests on 21 metals, its reflectance near 633 nm missed the measured one by 4 percentage points in the median, but by 19 to 28 in copper, TiN and AuAl₂, and in an earlier test by 38 in VN."}, "notes": ["The spectrum is that of independent particles, without local fields or spin–orbit coupling. The free electrons' damping isn't calculated, but taken as 0.1 eV. The transitions between bands are smeared by 0.1 eV, and their lifetimes, which would smooth peaks and dips, are left out.", "A reflectance is a flat surface's at normal incidence, and the colour is that of its mirror reflection in daylight. They and ε are means over polarisations. The film is free-standing and has that mean ε, and the sunlight is AM1.5G. The sphere is far smaller than the wavelength, and a value for a range is a mean over photon energy.", "These are the figures of the magnetic order that is given, and can change much with that order. The plasma energy and colour can be far off if the moments are false.", "The lowest plasmon is taken as the first energy at which ε₁ rises through zero with an ε₂ under 2, or under 5 if that zero is sharp. The strongest peak of energy loss can lie far higher. Over 8 eV ε₁ often grazes zero, so the plasmon can be many eV wide, and another zero could have counted. Its energy hasn't been tested against measurement.", "The remaining notes are on the crystal's structure and ground state.", "r²SCAN puts the magnetic metals Cr, Fe and Co too low in energy beside many of their compounds, so one that has been made can seem unstable, most of all where that element is among its competing phases."], "caution": "The crystal's structure or ground state is in some doubt; see the notes after the results.", "values": {"unscreened_plasma_energy_of_free_electrons_eV": 5.86, "least_unscreened_plasma_energy_over_polarisations_eV": 5.78, "polarisation_of_plasmon_and_onset": "none, as they are those of the mean ε", "lowest_plasmon_eV": 11.74, "interband_onset_eV": null, "reflectance_percent": {"450 nm": 59, "550 nm": 61, "633 nm": 59, "650 nm": 58}, "permittivity_at_633_nm": {"ε1": 7.9, "ε2": 33}, "interband_ε2": {"0.5 eV": 27, "0.75 eV": 32, "1 eV": 36, "1.25 eV": 55, "1.5 eV": 39, "2 eV": 33, "3 eV": 28, "5 eV": 18}, "colour_CIELAB": {"L*": 82, "a*": -2, "b*": 1, "C*": 3}, "sunlight_absorbed_by_an_opaque_piece_percent": 37, "daylight_through_a_10_nm_film_percent": 11, "width_of_hyperbolic_range_eV": 0.0, "absorption_of_a_small_sphere_in_water_um2_per_um3": {"400 to 700 nm": 8.1, "700 to 1350 nm": 3.3}, "mean_interband_ε2_from_800_to_2500_nm": 39}, "structure": {"cell": {"a": 3.009, "c": 6.02}, "sites": [["W", "1a", 0, 0, 0], ["Mo", "1b", 0, 0, 0.5], ["Cr", "2h", 0.5, 0.5, 0.2507]], "relaxed_in": "r²SCAN", "starting_structure": "a calculated one from the Alexandria database"}, "ground_state": {"method": "r²SCAN", "program": "dft", "energy_above_hull_meV_per_atom": 167, "magnetic_order": "ferrimagnetic", "kind_of_order_is_decided_in_this_method": false}, "notes_on_the_results": {"notes": ["The free electrons' plasma energy is 5.86 eV (5.9 across c and 5.8 along c). The mean ε₁ first rises through zero at 0.87 eV, but with an ε₂ of 35 that is too damped to count as a plasmon. The lowest zero that is sharp, or has little loss, is the plasmon at 11.74 eV.", "Up to 8 eV, the mean ε₂ of the transitions between bands has a local peak of 56 at 1.2 eV. It is already over 1 at 0.3 eV, the lowest energy that is looked at, so no onset is given. A clear window, in which it stays under 1 just above the plasmon, is looked for only where the plasmon lies under 5 eV.", "The absorption of a small sphere of it in water has no strong, clear peak between 0.5 and 5 eV, but rises to 23 μm² per μm³ by 5 eV. The sphere's plasmon needs ε₁ near −3.5 and a small ε₂.", "The remaining notes are on the crystal's structure and ground state.", "DFT often gives a metal weak moments that the real one lacks, so this one's may not be real."]}, "run_times": {"this_property": ["r²SCAN single point with independent-particle optics (4 atoms, 3,872 k-points, 968-point k-mesh for the optics, 69 bands, k·p interpolation between the k-points, spin-polarised): 2.8 min on 4 vCPUs (Intel Xeon)."]}}